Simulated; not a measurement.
{"formula": "AlP", "space_group": "F-43m", "property": "a dopant's or impurity's charge states, levels and formation energy", "of": {"defect": "Ir on Al's site"}, "series": ["Guests on Al's site in AlP (F-43m)", "Ir on Al's site in different crystals"], "results": {"r²SCAN": {"method": {"name": "r²SCAN supercell at one k-point, searched from several starting structures in PBEsol, corrected for its size, and set against HSE06's band edges, with the energies of the states that are stable or nearly so from a larger supercell of 128 atoms", "program": "VASP 6.6.1 for the supercells and the alignment of the band edges, and our DFT code for the host's permittivities, gap in HSE06 and competing phases, with our own scripts for the search, the relaxations and the size correction", "known_error": "As it's run here, against 33 measured levels of 4d and 5d metals on a site (21 in Si or Ge), this method was 0.18 eV off on average, or 14% of the gap (35% at worst), and mostly too high, where guessing mid-gap is 26% off. Any that it didn't find in the gap (5) count as at its edge. That passed our mark. The tests of the method as it's run here weren't blind: the calculation, and our rules for which values count, were refined after results on those cases had been seen, though nothing was fitted to them. Formation energies were checked only for 8 interstitial 3d metals in Si, and were 0.43 eV (16%) from measured ones on average, and mostly too low.", "formation_energies": "They are VASP's, all lowered by 0.01 eV, which is our DFT code's difference from it on single points at a charge of 0, each with its own elements. That is because VASP's PAW files here are lighter."}, "values": {"host_band_gap_in_HSE06_eV": 2.28, "stable_charges": [2, 1, 0, -1], "transition_levels": [{"charges": "+2/+1", "above_valence_band_eV": 0.47, "below_conduction_band_eV": 1.82}, {"charges": "+1/0", "above_valence_band_eV": 1.14, "below_conduction_band_eV": 1.14}, {"charges": "0/-1", "above_valence_band_eV": 1.64, "below_conduction_band_eV": 0.64}], "formation_energy_with_fermi_level_at_valence_band_top_eV": {"+2": 1.52, "+1": 1.99, "0": 3.13, "-1": 4.77, "-2": 7.25}, "formation_energy_with_fermi_level_in_mid_gap_eV": 3.13, "growth_for_these_energies": {"favours_the_defect": "most", "chemical_potentials_from_elements_at_0_K_eV": {"Ir": -1.21, "Al": -0.86}, "in_equilibrium_with": ["solid IrP₂ from the Materials Project", "solid IrAl from the Materials Project"]}, "unpaired_electrons": {"+2": 0, "+1": 1, "0": null, "-1": null}}, "bader_charges": {"method": "Bader's partition of r²SCAN's density in our DFT code, on VASP's structures and spins, in units of e. They are usually much smaller than formal charges.", "by_the_cell's_charge": {"+2": {"guest": -0.12, "atom_that_it_replaces": 2.21, "nearest_neighbours": [{"element": "P", "count": 4, "mean_charge": -1.32, "in_the_perfect_crystal": -2.21}]}, "+1": {"guest": -0.12, "atom_that_it_replaces": 2.21, "nearest_neighbours": [{"element": "P", "count": 4, "mean_charge": -1.46, "in_the_perfect_crystal": -2.21}]}, "0": {"guest": -0.18, "atom_that_it_replaces": 2.21, "nearest_neighbours": [{"element": "P", "count": 4, "mean_charge": -1.58, "in_the_perfect_crystal": -2.21}]}, "−1": {"guest": -0.17, "atom_that_it_replaces": 2.21, "nearest_neighbours": [{"element": "P", "count": 4, "mean_charge": -1.74, "in_the_perfect_crystal": -2.21}]}}}, "second_code": {"method": "Our DFT code repeated the stable states in r²SCAN as single points on VASP's structures and spins, with its own PAW files and its own energies of the elements. It then searched each for a lower electronic state, with the spin free and the atoms held. The structures, the band edges, any change in a larger supercell and any hydrogen-like estimate are taken from the first calculation, so those aren't checked.", "levels_above_valence_band": {"(+2/+1)": {"VASP_eV": 0.47, "dft_eV": 0.48, "difference_as_percent_of_the_gap": 0.4}, "(+1/0)": {"VASP_eV": 1.14, "dft_eV": 1.14, "difference_as_percent_of_the_gap": 0.0}, "(0/−1)": {"VASP_eV": 1.64, "dft_eV": 1.65, "difference_as_percent_of_the_gap": 0.1}}, "formation_energy_from_the_elements_in_mid_gap": {"VASP_eV": 2.78, "dft_eV": 2.77, "difference_as_percent": -0.2}, "search_by_charge": {"+2": "It found no state more than 0.05 eV lower.", "+1": "It found no state more than 0.05 eV lower.", "0": "It found no state more than 0.05 eV lower.", "−1": "It found no state more than 0.05 eV lower."}}, "g0w0": {"method": "Our DFT code ran G₀W₀ from r²SCAN, without spin–orbit coupling, on the host's own cell, with a k-mesh of 4×4×4, and on the defect's closed shells, with the supercell's 54 sites and one k-point. A closed shell's quasiparticle gives the level with the atoms held, and our own code corrects that for the cell's size, taking its charge as a point. VASP's energy of the relaxation that follows is added where an electron leaves, and subtracted where one arrives. A level that takes several electrons at once is the mean of its steps. These levels weren't converged in the cell's size or checked against measurements, and a d or f level can depend strongly on the functional from which G₀W₀ starts.", "host's_gap_eV": 2.67, "levels": {"(+2/+1)": {"r²SCAN's_level_as_percent_of_HSE06's_gap": 20, "G₀W₀'s_level_above_its_valence_band_eV": 0.52, "as_percent_of_its_gap": 19, "steps": [{"from_charge": 2, "to_charge": 1, "G₀W₀'s_level_with_the_atoms_held_eV": 0.65, "r²SCAN's_relaxation_energy_eV": 0.25, "change_in_a_larger_supercell_eV": 0.12}]}, "(+1/0)": {"r²SCAN's_level_as_percent_of_HSE06's_gap": 50, "doubt": "Our DFT code warned of this quasiparticle, or it mixes several of r²SCAN's orbitals.", "G₀W₀'s_level_above_its_valence_band_eV": 1.36, "as_percent_of_its_gap": 51, "steps": [{"from_charge": 0, "to_charge": 1, "G₀W₀'s_level_with_the_atoms_held_eV": 1.01, "r²SCAN's_relaxation_energy_eV": 0.24, "change_in_a_larger_supercell_eV": 0.1}]}}}}, "HSE06": {"method": {"name": "HSE06 supercell at one k-point, with the atoms relaxed from where r²SCAN left them after a search in PBEsol, and corrected for its size, with r²SCAN's changes of energy in a larger supercell of 128 atoms", "program": "Our DFT code, after the semilocal runs in VASP 6.6.1, with our own scripts for the search, the relaxations and the size correction", "known_error": "As it's run here, against 33 measured levels of 4d and 5d metals on a site (21 in Si or Ge), this method was 0.12 eV off on average, or 10% of the gap (32% at worst), and mostly too high, where guessing mid-gap is 26% off. Any that it didn't find in the gap (6) count as at its edge. That passed our mark. The tests of the method as it's run here weren't blind: the calculation, and our rules for which values count, were refined after results on those cases had been seen, though nothing was fitted to them."}, "values": {"host_band_gap_eV": 2.28, "stable_charges": [2, 1, 0, -1], "transition_levels": [{"charges": "+2/+1", "above_valence_band_eV": 0.34, "below_conduction_band_eV": 1.95}, {"charges": "+1/0", "above_valence_band_eV": 0.98, "below_conduction_band_eV": 1.3}, {"charges": "0/-1", "above_valence_band_eV": 1.57, "below_conduction_band_eV": 0.71}]}}, "DD-RSH-CAM": {"method": {"name": "DD-RSH-CAM supercell at one k-point, with the atoms relaxed from where r²SCAN left them after a search in PBEsol, and corrected for its size, with r²SCAN's changes of energy in a larger supercell of 128 atoms", "program": "Our DFT code, after the semilocal runs in VASP 6.6.1, with our own scripts for the search, the relaxations and the size correction", "known_error": "As it's run here, against 31 measured levels of 4d and 5d metals on a site (21 in Si or Ge), this method was 0.17 eV off on average, or 13% of the gap (32% at worst), and mostly too high, where guessing mid-gap is 25% off. Any that it didn't find in the gap (6) count as at its edge. That passed our mark. It gave no value for 2 more. The tests of the method as it's run here weren't blind: the calculation, and our rules for which values count, were refined after results on those cases had been seen, though nothing was fitted to them."}, "values": {"host_band_gap_eV": 2.49, "stable_charges": [2, 1, 0, -1], "transition_levels": [{"charges": "+2/+1", "above_valence_band_eV": 0.43, "below_conduction_band_eV": 2.06}, {"charges": "+1/0", "above_valence_band_eV": 1.08, "below_conduction_band_eV": 1.41}, {"charges": "0/-1", "above_valence_band_eV": 1.63, "below_conduction_band_eV": 0.86}]}}}, "formation_energy_from_the_elements_in_mid_gap": {"about": "The guest comes from its element at 0 K, and any atom that it replaces returns to its own, so no compound limits their chemical potentials. The Fermi level is in the middle of HSE06's gap, and each method has its own lowest charge there. The elements have r²SCAN's structures and magnetic orders in each method, but for weak moments and moves worth under 0.05 eV, and any change that r²SCAN found in a larger supercell is added in each. Unless it's noted otherwise, the r²SCAN and rev-vdW-DF2 values are VASP's, shifted by our DFT code's difference from it on single points in r²SCAN. The HSE06 value comes from the same code and supercells as its levels, with no dispersion forces. The rev-vdW-DF2 value comes from single points in VASP on r²SCAN's structures and spins, at each charge within 0.5 eV of the lowest in r²SCAN. HSE06's and rev-vdW-DF2's formation energies haven't been checked against measurements. HSE06's value rests on elemental Ir, and a hybrid is poorly suited to a metal with partly filled d bands.", "r²SCAN": {"program": "VASP, shifted towards our DFT code", "charge": 0, "energy_eV": 2.77}, "HSE06": {"program": "our DFT code", "charge": 0, "energy_eV": 2.67, "by_charge_with_fermi_level_at_valence_band_top_eV": {"+2": 1.35, "+1": 1.69, "0": 2.67, "−1": 4.24}}, "rev-vdW-DF2": {"program": "VASP, shifted towards our DFT code", "charge": 0, "energy_eV": 2.75}, "agreement": {"on_the_sign": "they agree", "spread_eV": 0.1, "spread_as_percent_of_the_mean_size": 4}}, "explaining_quantities": {"about": "These are for the first supercell, and the charges that came out stable, except those whose energy is only an estimate. Each functional relaxes from the last one's structure, and stops once it's predicted to gain under 8 meV more (16 in r²SCAN, after its first step), so distances may be a few hundredths of an Å off its own minimum, or still the last one's. One k-point can split bonds that should be equal, by as much as 6% for a soft centre in a narrow gap, and so a splitting of that size doesn't show a real distortion. A guest's move off its site may be false too. Orbitals are Kohn–Sham ones at the supercell's one k-point, which misses the band edges, and count from that functional's own valence-band top with no correction for the cell's charge, so they aren't transition levels. The nearest atoms needn't all be bonded.", "host_band_edges_on_r²SCAN's_structure_with_the_mean_potentials_aligned": {"r²SCAN": {"valence_band_top_eV": 0.0, "conduction_band_bottom_eV": 1.93}, "HSE06": {"valence_band_top_eV": -0.3, "conduction_band_bottom_eV": 1.98}}, "host_static_permittivity_in_r²SCAN_principal_values": [9.5, 9.5, 9.5], "r²SCAN": {"moments_and_shares": "within VASP's atomic spheres", "nearest_atoms_of_the_replaced_atom_Å": {"P": [2.37, 2.37, 2.37, 2.37]}, "by_charge": {"+2": {"nearest_atoms_Å": {"P": [2.29, 2.3, 2.3, 2.3]}, "guest_off_its_site_Å": 0.04, "largest_move_of_a_host_atom_Å": 0.11, "the_cell's_moment_μB": 0, "highest_filled_orbital": {"eV": -0.24, "percent_on_the_guest": 5}, "lowest_empty_orbital": {"eV": 0.66, "percent_on_the_guest": 56}}, "+1": {"nearest_atoms_Å": {"P": [2.31, 2.31, 2.31, 2.32]}, "guest_off_its_site_Å": 0.05, "largest_move_of_a_host_atom_Å": 0.1, "the_cell's_moment_μB": 1, "moment_on_the_guest_μB": 0.38, "highest_filled_orbital": {"eV": 0.4, "percent_on_the_guest": 53}, "lowest_empty_orbital": {"eV": 1.04, "percent_on_the_guest": 61}}, "0": {"is_settled": false, "nearest_atoms_Å": {"P": [2.3, 2.31, 2.31, 2.32]}, "guest_off_its_site_Å": 0.19, "largest_move_of_a_host_atom_Å": 0.18, "the_cell's_moment_μB": 0, "highest_filled_orbital": {"eV": 0.81, "percent_on_the_guest": 60}, "lowest_empty_orbital": {"eV": 1.49, "percent_on_the_guest": 58}}, "-1": {"is_settled": false, "nearest_atoms_Å": {"P": [2.34, 2.34, 2.34, 2.34]}, "guest_off_its_site_Å": 0.01, "largest_move_of_a_host_atom_Å": 0.04, "the_cell's_moment_μB": 3, "moment_on_the_guest_μB": 1.21, "highest_filled_orbital": {"eV": 1.29, "percent_on_the_guest": 53}, "lowest_empty_orbital": {"eV": 1.75, "percent_on_the_guest": 68}}}}, "HSE06": {"moments_and_shares": "Hirshfeld's and Voronoi's, in our DFT code", "nearest_atoms_of_the_replaced_atom_Å": {"P": [2.37, 2.37, 2.37, 2.37]}, "by_charge": {"+2": {"nearest_atoms_Å": {"P": [2.27, 2.27, 2.27, 2.27]}, "guest_off_its_site_Å": 0.05, "largest_move_of_a_host_atom_Å": 0.13, "the_cell's_moment_μB": 0, "highest_filled_orbital": {"eV": -0.28, "percent_on_the_guest": 2}, "lowest_empty_orbital": {"eV": 1.1, "percent_on_the_guest": 31}}, "+1": {"nearest_atoms_Å": {"P": [2.29, 2.29, 2.29, 2.3]}, "guest_off_its_site_Å": 0.06, "largest_move_of_a_host_atom_Å": 0.12, "the_cell's_moment_μB": 1, "moment_on_the_guest_μB": 0.42, "highest_filled_orbital": {"eV": 0.28, "percent_on_the_guest": 27}, "lowest_empty_orbital": {"eV": 1.43, "percent_on_the_guest": 34}}, "0": {"nearest_atoms_Å": {"P": [2.29, 2.3, 2.3, 2.31]}, "guest_off_its_site_Å": 0.21, "largest_move_of_a_host_atom_Å": 0.2, "the_cell's_moment_μB": 0, "highest_filled_orbital": {"eV": 0.63, "percent_on_the_guest": 32}, "lowest_empty_orbital": {"eV": 1.98, "percent_on_the_guest": 32}}, "-1": {"nearest_atoms_Å": {"P": [2.33, 2.33, 2.33, 2.33]}, "guest_off_its_site_Å": 0.01, "largest_move_of_a_host_atom_Å": 0.05, "the_cell's_moment_μB": 3, "moment_on_the_guest_μB": 1.38, "highest_filled_orbital": {"eV": 1.2, "percent_on_the_guest": 30}, "lowest_empty_orbital": {"eV": 2.24, "percent_on_the_guest": 35}}}}, "DD-RSH-CAM": {"moments_and_shares": "Hirshfeld's and Voronoi's, in our DFT code", "nearest_atoms_of_the_replaced_atom_Å": {"P": [2.37, 2.37, 2.37, 2.37]}, "by_charge": {"+2": {"nearest_atoms_Å": {"P": [2.27, 2.27, 2.27, 2.27]}, "guest_off_its_site_Å": 0.05, "largest_move_of_a_host_atom_Å": 0.14, "the_cell's_moment_μB": 0, "highest_filled_orbital": {"eV": -0.29, "percent_on_the_guest": 2}, "lowest_empty_orbital": {"eV": 1.36, "percent_on_the_guest": 30}}, "+1": {"nearest_atoms_Å": {"P": [2.28, 2.28, 2.29, 2.3]}, "guest_off_its_site_Å": 0.06, "largest_move_of_a_host_atom_Å": 0.13, "the_cell's_moment_μB": 1, "moment_on_the_guest_μB": 0.44, "highest_filled_orbital": {"eV": 0.22, "percent_on_the_guest": 25}, "lowest_empty_orbital": {"eV": 1.7, "percent_on_the_guest": 33}}, "0": {"nearest_atoms_Å": {"P": [2.29, 2.29, 2.29, 2.31]}, "guest_off_its_site_Å": 0.21, "largest_move_of_a_host_atom_Å": 0.21, "the_cell's_moment_μB": 0, "highest_filled_orbital": {"eV": 0.56, "percent_on_the_guest": 29}, "lowest_empty_orbital": {"eV": 2.24, "percent_on_the_guest": 31}}, "-1": {"nearest_atoms_Å": {"P": [2.34, 2.33, 2.33, 2.33]}, "guest_off_its_site_Å": 0.01, "largest_move_of_a_host_atom_Å": 0.05, "the_cell's_moment_μB": 3, "moment_on_the_guest_μB": 1.48, "highest_filled_orbital": {"eV": 1.12, "percent_on_the_guest": 27}, "lowest_empty_orbital": {"eV": 2.56, "percent_on_the_guest": 33}}}}}, "structure": {"host": {"relaxed_in": "r²SCAN", "relaxed_by": "our DFT code", "cell": {"a": 5.478}, "sites": [["Al", "4a", 0, 0, 0], ["P", "4c", 0.25, 0.25, 0.25]], "starting_structure": "a measured one from the Crystallography Open Database"}, "defect_in_r²SCAN": {"supercell_vectors_Å": [[-8.218, 0.0, 8.218], [0.0, 8.218, 8.218], [-8.218, 8.218, 0.0]], "the_16_nearest_atoms_from_the_guest_by_charge_Å": {"+2": [["P", 1.3, 1.36, 1.31], ["P", -1.31, 1.35, -1.31], ["P", 1.33, -1.3, -1.34], ["P", -1.35, -1.3, 1.33], ["Al", 2.77, -2.73, 0.05], ["Al", 0.04, -2.73, 2.76], ["Al", 2.75, 0.0, 2.75], ["Al", -0.07, -2.73, -2.77], ["Al", -2.78, -2.73, -0.07], ["Al", -2.76, 0.0, -2.76], ["Al", 2.76, 0.1, -2.77], ["Al", -2.77, 0.1, 2.76], ["Al", 2.75, 2.79, -0.07], ["Al", -0.07, 2.8, 2.75], ["Al", 0.05, 2.79, -2.75], ["Al", -2.76, 2.79, 0.06]], "+1": [["P", 1.32, -1.36, -1.31], ["P", -1.31, -1.36, 1.32], ["P", 1.38, 1.22, 1.39], ["P", -1.38, 1.24, -1.39], ["Al", 2.75, 2.67, -0.02], ["Al", -0.02, 2.67, 2.75], ["Al", -2.75, 2.68, 0.01], ["Al", 0.01, 2.68, -2.76], ["Al", -2.75, 0.0, 2.75], ["Al", 2.75, 0.0, -2.75], ["Al", -2.74, -2.78, -0.04], ["Al", -0.04, -2.78, -2.75], ["Al", 2.75, -2.78, 0.04], ["Al", 0.04, -2.78, 2.75], ["Al", -2.78, -0.08, -2.78], ["Al", 2.78, -0.09, 2.78]], "0, not settled": [["P", 1.45, 1.04, 1.46], ["P", -1.25, -1.45, 1.29], ["P", 1.29, -1.45, -1.26], ["P", -1.44, 1.07, -1.46], ["Al", -2.74, 2.51, -0.03], ["Al", 2.76, 2.5, 0.04], ["Al", 0.04, 2.5, 2.76], ["Al", -0.02, 2.52, -2.76], ["Al", -2.71, -0.15, 2.73], ["Al", 2.73, -0.15, -2.71], ["Al", -2.71, -2.87, -0.01], ["Al", -0.01, -2.87, -2.72], ["Al", 2.74, -2.87, 0.03], ["Al", -2.8, -0.22, -2.81], ["Al", 0.03, -2.88, 2.74], ["Al", 2.82, -0.23, 2.82]], "-1, not settled": [["P", -1.35, 1.35, -1.35], ["P", 1.35, 1.35, 1.35], ["P", 1.35, -1.35, -1.35], ["P", -1.35, -1.35, 1.35], ["Al", -2.72, 2.72, -0.01], ["Al", -0.02, 2.72, -2.72], ["Al", 2.72, 2.72, 0.01], ["Al", 0.01, 2.72, 2.72], ["Al", -2.72, 0.03, -2.72], ["Al", 2.72, -0.01, -2.73], ["Al", -2.73, -2.72, 0.01], ["Al", 2.73, -2.72, -0.01], ["Al", -2.73, -0.01, 2.73], ["Al", 2.73, 0.03, 2.73], ["Al", 0.01, -2.72, -2.73], ["Al", -0.02, -2.72, 2.73]]}}}, "notes": {"on all the methods": ["Charges from +2 to −4 were calculated, in a supercell of 54 atoms whose images lie 11.6 Å apart. There, at one mean-value k-point, away from Γ, VASP relaxed 44 defect structures with PBEsol, and then, with r²SCAN, the best at each charge that the defect held. A relaxation stops, often at its first step in the second functional, once it is predicted to gain under 4 meV more in the first or 8 meV in the second (16 after its first step), and that gain is counted. One that runs out of steps may have up to 50 meV left. The size correction (after Kumagai and Oba) uses a static permittivity of 9.5. Of the structures in PBEsol, 20 began from random distortions, at charges of +2, +1, 0, −1 and −2. Where PBEsol left other forms near the best there, the lowest few were relaxed in r²SCAN too. That stage found no clearly lower state that is counted.", "An electron that might trap itself beside it wasn't sought.", "Only the nearest neighbours are listed, so longer bonds may be left out.", "Every value leaves out spin–orbit coupling, which in r²SCAN narrows the host's gap by 0.02 eV (1%). It is strong in the 5d shell of Ir, so any level or spin that involves that shell is less sure.", "The host was relaxed with its symmetry kept. On a coarser k-mesh that both codes took, VASP's gap with the supercell's PAW files differs from our DFT code's in HSE06 by +0.004 eV (+0.2%), and in DD-RSH-CAM by +0.014 eV (+0.6%).", "DD-RSH-CAM's share of exact exchange comes from the electronic permittivity in r²SCAN, and wasn't made self-consistent. Fitted to the screening in the random-phase approximation on r²SCAN's bands, its inverse range is 1.23 Å⁻¹.", "The search can still miss a lower structure. In 91 settled defects of a random sample, twelve further random starting structures at each charge that they held lowered the least energy at some Fermi level by over 0.1 eV in 11, in r²SCAN's first supercell. The median of those falls was 0.4 eV (17% of the gap), and the largest 1.9 eV. Counting unstable charges too, 27 of 424 states fell by over 0.1 eV. This record's values include no such further random structures.", "To scale any error here, 0.1 eV is 4.4% of this crystal's gap in HSE06. The tests and other runs of ours that the methods' notes cite mostly used earlier builds of the programs."], "on r²SCAN": ["Aligned by the mean electrostatic potential, HSE06's valence-band top lies 0.30 eV below r²SCAN's, and its conduction-band bottom 0.05 eV above r²SCAN's, whose gap is 1.93 eV with the supercell's settings. Unless it is said below, a deep level stays put while those edges move, so its depth changes by that edge's shift.", "With r²SCAN, VASP also relaxed the states that are stable or nearly so in a larger supercell, of 128 atoms whose images lie 15.5 Å apart, and corrected them likewise. That changed their energies by −0.02 eV at +2, +0.10 eV at +1, +0.20 eV at 0, −0.02 eV at −1 and +0.05 eV at −2. The results include those changes, while the structures and the relaxation that follows a capture are the first cell's. Any other charge takes the change of the nearest one that was repeated. Counting from the valence-band top, the first cell alone gave (+2/+1) at 0.35 eV; (+1/0) at 1.04 eV; (0/−1) at 1.86 eV. A still larger cell might move (+2/+1), (0/−1) and the formation energy by up to as much again, either way.", "At a charge of 0, it has 4 P at 2.31 Å, where Al had 4 P at 2.37 Å. At a charge of −1, with three unpaired electrons and 70% of the atoms' spin on one Ir, it has 4 P at 2.34 Å, where Al had 4 P at 2.37 Å. At a charge of +1, with one unpaired electron and 65% of the atoms' spin on one Ir, it has 4 P at 2.31 Å, where Al had 4 P at 2.37 Å. At a charge of +2, it has 4 P at 2.30 Å, where Al had 4 P at 2.37 Å.", "The atoms then move, by 2.4 amu^½ Å in mass-weighted distance, and give 0.27 eV to phonons, so the emission peaks at 0.87 eV. Of that relaxation, 0.05 eV is the correction for the cell's size, mostly for the ions' polarisation beyond it. The motion and its forces are only those within the cell. By the forces that set off that motion, the phonons' mean energy is 37 meV, and so the Huang–Rhys factor is 7.3. That makes the band 0.24 eV wide at half its height in the cold, and 0.30 eV at 300 K. The two states' parabolas cross 0.70 eV up, which is the classical barrier to capture without light. Any error in HSE06's gap passes into these energies. Stiff modes rule the phonons' mean energy, so the Huang–Rhys factor is a lower bound. This isn't the light of a transition within Ir's own d or f shells, which wasn't calculated. In our tests of an earlier version of this method in GaN, emission peaks were 0.15 to 0.9 eV too low, or 4 to 26% of its gap.", "Where Ir has a partly filled d or f shell, its levels are less sure, since r²SCAN misplaces such a shell. The spin isn't settled, since in the first supercell, with two unpaired electrons the charge of 0 lies only about 0.06 eV higher than with none; and with one unpaired electron the charge of −1 lies only about 0.01 eV higher than with three.", "With the Fermi level at the valence-band top, the formation energy is 10.49 eV at a charge of −3 and 14.23 eV at −4. By these runs those charges are never stable, and in a larger cell the defect may not keep them.", "The chemical potentials rest on energies at 0 K in r²SCAN, by our DFT code, of the elements, the host and any competing phases, each relaxed within its symmetry and searched for lower magnetic states in small cells. Those phases were picked from lists of known and predicted crystals by earlier calculations and learned potentials' estimates, so one may have been missed. Unmeasured cells that seem to be only the host with a little of the guest weren't counted."], "on HSE06": ["Our DFT code then relaxed the perfect cell and ten of the defect's structures in HSE06, on the same lattice. The perfect cell's atoms hardly moved. The valence-band top is the perfect cell's highest level, moved by HSE06's step from its k-point to the true top, and the gap of 2.3 eV is HSE06's by our DFT code.", "At each structure's end our DFT code searched for a lower electronic state, with the net spin free. The atoms were held in that search, so it can miss a state that is lower only once they have moved. For the states that count it found none more than 0.03 eV lower.", "With r²SCAN, VASP also relaxed the states that are stable or nearly so in a larger supercell, of 128 atoms whose images lie 15.5 Å apart, and corrected them likewise. That changed their energies by −0.02 eV at +2, +0.10 eV at +1, +0.20 eV at 0, −0.02 eV at −1 and +0.05 eV at −2. HSE06 wasn't run in that cell, and its energies at those charges are given the same changes. A still larger cell might move a level by up to as much again, either way. Any other charge takes the change of the nearest one that was repeated.", "As the Fermi level rises through the gap, the defect's charge goes from +2 to +1, then 0, then −1. (+2/+1) lies 0.34 eV above the valence-band top and 1.95 eV below the conduction-band bottom. (+1/0) lies 0.98 eV above the valence-band top and 1.30 eV below the conduction-band bottom. (0/−1) lies 1.57 eV above the valence-band top and 0.71 eV below the conduction-band bottom.", "At a charge of 0, it has 4 P at 2.30 Å, where Al had 4 P at 2.37 Å. At a charge of +1, with one unpaired electron and 42% of the atoms' spin on one Ir, it has 4 P at 2.29 Å, where Al had 4 P at 2.37 Å. At a charge of −1, with three unpaired electrons and 46% of the atoms' spin on one Ir, it has 4 P at 2.33 Å, where Al had 4 P at 2.37 Å. At a charge of +2, it has 4 P at 2.27 Å, where Al had 4 P at 2.37 Å.", "The defect's own relaxation in HSE06 gained 0.01 eV at +2, 0.01 eV at +1, 0.01 eV at 0, 0.00 eV at −1, 0.01 eV at −2, 0.01 eV at −3 and 0.01 eV at −4.", "At a charge of +1 the defect can capture an electron from the conduction-band bottom, which frees 1.30 eV. Of that relaxation, 0.06 eV is the correction for the cell's size, mostly for the ions' polarisation beyond it. The motion and its forces are only those within the cell. By the forces that set off that motion, the phonons' mean energy is 36 meV, and so the Huang–Rhys factor is 6.9. That makes the band 0.22 eV wide at half its height in the cold, and 0.29 eV at 300 K. The two states' parabolas cross 1.1 eV up, which is the classical barrier to capture without light. Any error in HSE06's gap passes into these energies. Stiff modes rule the phonons' mean energy, so the Huang–Rhys factor is a lower bound. This isn't the light of a transition within Ir's own d or f shells, which wasn't calculated. This hybrid's light, as it's calculated here, wasn't checked against measurement.", "Where Ir has a partly filled d or f shell, its levels are less sure, since its starting structures and spins come from semilocal functionals, and a hybrid too can misplace such a shell."], "on DD-RSH-CAM": ["Our DFT code then relaxed the perfect cell and ten of the defect's structures in DD-RSH-CAM, on the same lattice. The perfect cell's atoms hardly moved. The valence-band top is the perfect cell's highest level, moved by DD-RSH-CAM's step from its k-point to the true top, and the gap of 2.5 eV is DD-RSH-CAM's by our DFT code. DD-RSH-CAM's share of exact exchange falls from 100% at short range to 14% at long range, which is the inverse of the crystal's electronic permittivity, and is half way between at 0.4 Å.", "At each structure's end our DFT code searched for a lower electronic state, with the net spin free. The atoms were held in that search, so it can miss a state that is lower only once they have moved. For the states that count it found none more than 0.03 eV lower.", "With r²SCAN, VASP also relaxed the states that are stable or nearly so in a larger supercell, of 128 atoms whose images lie 15.5 Å apart, and corrected them likewise. That changed their energies by −0.02 eV at +2, +0.10 eV at +1, +0.20 eV at 0, −0.02 eV at −1 and +0.05 eV at −2. DD-RSH-CAM wasn't run in that cell, and its energies at those charges are given the same changes. A still larger cell might move a level by up to as much again, either way. Any other charge takes the change of the nearest one that was repeated.", "At a charge of 0, it has 4 P at 2.30 Å, where Al had 4 P at 2.37 Å. At a charge of +1, with one unpaired electron and 44% of the atoms' spin on one Ir, it has 4 P at 2.29 Å, where Al had 4 P at 2.37 Å. At a charge of −1, with three unpaired electrons and 49% of the atoms' spin on one Ir, it has 4 P at 2.33 Å, where Al had 4 P at 2.37 Å. At a charge of +2, it has 4 P at 2.27 Å, where Al had 4 P at 2.37 Å.", "The defect's own relaxation in DD-RSH-CAM gained 0.01 eV at +2, 0.01 eV at +1, 0.02 eV at 0, 0.00 eV at −1, 0.01 eV at −2, 0.01 eV at −3 and 0.02 eV at −4.", "Of that relaxation, 0.06 eV is the correction for the cell's size, mostly for the ions' polarisation beyond it. The motion and its forces are only those within the cell. By the forces that set off that motion, the phonons' mean energy is 36 meV, and so the Huang–Rhys factor is 7.3. That makes the band 0.23 eV wide at half its height in the cold, and 0.29 eV at 300 K. The two states' parabolas cross 1.3 eV up, which is the classical barrier to capture without light. Any error in DD-RSH-CAM's gap passes into these energies. Stiff modes rule the phonons' mean energy, so the Huang–Rhys factor is a lower bound. This isn't the light of a transition within Ir's own d or f shells, which wasn't calculated. This hybrid's light, as it's calculated here, wasn't checked against measurement.", "Where Ir has a partly filled d or f shell, its levels are less sure, since its starting structures and spins come from semilocal functionals, and a hybrid too can misplace such a shell."]}, "run_times": ["HSE06 single point, with a search for lower states, in our DFT code, 2 runs (54 atoms): 166 to 373 s each on 8 vCPUs (Intel Xeon).", "HSE06 relaxation, with a search for lower states, in our DFT code, 11 runs (54 atoms): 53 to 397 s each on 8 vCPUs (AMD EPYC, Intel Xeon).", "HSE06 band edges of the host in our DFT code (2 atoms): 23 s on 16 vCPUs (Intel Xeon).", "DD-RSH-CAM single point, with a search for lower states, in our DFT code, 2 runs (54 atoms): 210 to 457 s each on 8 vCPUs (Intel Xeon).", "DD-RSH-CAM relaxation, with a search for lower states, in our DFT code, 11 runs (54 atoms): 179 to 742 s each on 8 vCPUs (AMD EPYC, Intel Xeon).", "DD-RSH-CAM band edges of the host in our DFT code (2 atoms): 28 s on 16 vCPUs (Intel Xeon).", "HSE06 single point of a reference in our DFT code, 2 runs (1 atoms): 9 to 16 s each on 8 vCPUs (AMD EPYC).", "r²SCAN single point, with a search for lower states, in our DFT code, 5 runs (54 atoms): 63 to 296 s each on 8 vCPUs (AMD EPYC, Intel Xeon).", "r²SCAN single point of a reference in our DFT code, 2 runs (1 atoms): 3 to 5 s each on 8 vCPUs (AMD EPYC).", "G₀W₀ of the host in our DFT code (2 atoms): 11 s on 16 vCPUs (AMD EPYC).", "G₀W₀ of a doped supercell in our DFT code, 2 runs (54 atoms): 57 to 96 s each on 16 vCPUs (AMD EPYC, Intel Xeon)."]}